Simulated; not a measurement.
{"material": "amorphous SiO₂/largely crystalline HfO₂ with an oxide layer of 50% Ba and 50% Tl", "family": "dipole layers between amorphous silica and largely crystalline hafnia", "design": {"dopant": "Tl", "codopant": "Ba", "share": 50}, "added_cations_1e14_per_cm2": {"Ba": 3.63, "Tl": 3.63}, "method": "Learned potentials made this structure. NEP89 quenched the two films, and PET-MAD relaxed them, and then, with every mass set to 25 u, melted the middle of the stack at 5000 K, held it at 3200 K for 4.5 ps, cooled it to 1400 K in 9 ps and then to 100 K, and relaxed it. r²SCAN at 500 eV (PAW, Γ point, dipole correction) then relaxed it for up to 12 steps, towards 0.12 eV/Å. Atoms tagged 0 stayed where the potentials put them, and those tagged 2 moved as one body. The undoped stacks' and crystalline oxides' values were calculated beforehand in the DFT code, with the same PAW files. A threshold shift is the vacuum step of a blank, which is the same stack with a layer of HfO₂, less this stack's.", "check_against_measurements": "This method missed its check: for six elements, differences between mean shifts were 0.32 V off, where 0.25 was allowed and predicting no change gives 0.44. That supports a large change's direction, and not its size. The other quantities are unchecked. No measured shift was compared for Ba. No measured shift was compared for Tl.", "limits": "There is no silicon channel, gate metal or fixed charge, and the layer was put at the interface by hand. The potentials have no explicit long-range electrostatics. PET-MAD's energies favour large dipoles more than r²SCAN's do, so it probably exaggerates differences between layers. The slab's free faces can set its gap. The melt's height is fixed by an assumed volume for each oxide, which the added thickness mostly repeats.", "note": "This is one small glass. Its step scatters from glass to glass by 0.6 to 1.2 V, depending on the layer, so only the mean of many is a prediction. A state's shares are as the DFT code divides it among the atoms, and another division would give other shares.", "zero_of_the_shifts": "The blank only adds HfO₂ to HfO₂, which should shift nothing, yet its vacuum step lies 0.26 ± 0.05 V from that of the stack with no layer, for an unknown cause. So the zero of these shifts is unsure by about that much, and those from the blank were mostly more negative than the measured ones.", "threshold_shift_of_all_cells_V": {"mean": -1.198, "standard_error": 0.087, "cells": 123, "mean_from_the_stack_with_no_layer": -0.944}, "r2SCAN": {"vacuum_step_hafnia_less_silica_eV": 0.261, "slab_gap_eV": 2.969, "highest_filled_state_shares": {"Si": 0.0, "O": 0.95, "Hf": 0.04, "Tl": 0.0, "Ba": 0.0}, "lowest_empty_state_shares": {"Si": 0.01, "O": 0.28, "Hf": 0.01, "Tl": 0.58, "Ba": 0.13}, "threshold_shift_V": -2.353, "largest_force_left_eV_per_angstrom": 0.094, "dopants": {"Ba": {"effective_coordination_number": 4.96, "oxygen_bond_angstrom": 2.65, "share_of_its_oxygens_on_Si": 0.15, "share_of_its_oxygens_on_Hf": 0.95}, "Tl": {"effective_coordination_number": 4.17, "oxygen_bond_angstrom": 2.615, "share_of_its_oxygens_on_Si": 0.56, "share_of_its_oxygens_on_Hf": 0.5}}, "Si_O_Si_bridges": 46, "oxygens_on_one_Si": 5, "O_O_bonds": 0}, "structure_from_the_learned_potentials": {"cell_angstrom": [10.5, 10.5, 30.0], "elements": "Si O Si Si Si O O O O Si O O Si O O O O O Si O O Si O O Si Si O Si O Si O O O O Si O O Si O Si O O O Si Si O Si Si Si O Si O O O Si O O O O O O O O Si O O O O O Si O O O Hf Hf Hf Hf Hf Hf O Hf O Hf O O O O O Hf Hf O O O O Hf O O O Hf O O O O O Hf O O O O Hf Hf Hf Hf O O O O O O O O Hf O Hf O O O Hf O O O O Hf O O O O Hf O Hf O O Hf O Tl Tl Ba Tl O O Ba Tl O O Ba Ba O O", "tags": "11110110001110111110001100100110001001000111100100111100011001000011011112122121111121212221122221111212121121221211221111211221112211222222122211111111111111", "positions_angstrom": [[6.985, 0.302, 13.626], [8.382, 0.553, 12.744], [6.733, 7.807, 12.463], [2.468, 7.587, 9.749], [8.864, 7.868, 6.654], [10.124, 2.429, 12.076], [1.751, 6.88, 11.017], [5.533, 2.681, 6.992], [7.373, 4.471, 6.352], [2.384, 2.802, 9.207], [6.5, 7.54, 15.542], [9.365, 4.406, 10.59], [4.984, 5.288, 12.142], [10.433, 10.126, 8.882], [5.217, 10.364, 10.73], [8.795, 1.189, 10.134], [8.864, 9.11, 15.146], [3.154, 1.609, 9.994], [7.33, 7.55, 9.511], [9.747, 3.645, 5.703], [7.304, 3.575, 8.796], [9.928, 2.061, 6.083], [5.858, 8.204, 9.261], [8.128, 7.361, 13.408], [4.35, 5.27, 9.112], [6.373, 3.944, 7.502], [3.264, 8.93, 10.176], [0.784, 9.171, 7.87], [3.167, 4.187, 8.992], [1.899, 6.018, 12.415], [1.072, 4.629, 12.139], [6.188, 0.344, 5.973], [8.029, 0.079, 7.818], [1.421, 7.861, 8.556], [0.187, 3.682, 11.196], [2.064, 2.247, 7.744], [4.922, 0.519, 8.326], [5.972, 2.531, 11.985], [10.311, 8.581, 6.733], [8.949, 4.845, 6.484], [3.718, 6.763, 9.191], [1.328, 6.761, 13.696], [6.58, 9.267, 13.362], [8.426, 4.673, 9.299], [4.68, 1.077, 9.834], [1.906, 10.106, 7.187], [2.13, 1.106, 6.611], [8.73, 1.708, 11.662], [5.07, 1.144, 6.825], [5.334, 5.141, 7.843], [4.882, 8.818, 10.438], [5.171, 7.996, 11.778], [5.496, 2.328, 10.455], [7.521, 5.949, 9.675], [7.746, 10.481, 6.212], [3.649, 1.097, 6.027], [9.071, 6.394, 5.979], [5.073, 5.123, 10.546], [5.244, 3.773, 12.726], [9.815, 1.931, 7.712], [0.899, 1.515, 5.612], [5.826, 1.26, 12.962], [9.45, 4.824, 8.041], [9.256, 0.728, 8.651], [8.181, 7.773, 8.139], [7.981, 8.925, 5.773], [3.494, 5.676, 12.668], [7.566, 2.834, 11.84], [8.751, 1.072, 5.495], [8.061, 7.749, 15.039], [7.669, 8.078, 11.045], [1.018, 3.094, 9.974], [0.032, 6.466, 18.78], [7.151, 9.141, 24.075], [1.666, 7.786, 18.413], [8.901, 6.557, 22.976], [5.399, 1.305, 22.974], [3.78, 5.846, 19.571], [5.399, 6.554, 22.978], [5.132, 5.996, 17.855], [7.244, 5.008, 20.378], [6.713, 4.241, 16.086], [0.092, 10.261, 20.328], [2.422, 5.908, 17.845], [1.898, 10.436, 24.445], [8.88, 6.425, 20.851], [0.154, 5.148, 22.497], [8.826, 1.154, 20.845], [0.15, 9.144, 24.076], [1.899, 6.555, 22.981], [0.147, 10.398, 22.492], [10.386, 1.056, 18.836], [1.961, 6.005, 20.689], [3.648, 10.393, 22.49], [0.15, 3.892, 24.078], [7.151, 2.418, 22.686], [1.898, 2.742, 24.502], [6.849, 3.359, 19.254], [7.016, 2.296, 16.623], [8.748, 6.498, 15.87], [7.308, 8.033, 18.026], [8.901, 7.993, 24.503], [7.149, 0.928, 15.131], [5.399, 10.434, 24.447], [7.042, 10.356, 20.385], [0.151, 7.674, 22.686], [8.887, 2.658, 17.193], [1.866, 0.871, 20.835], [8.898, 10.434, 24.451], [3.462, 9.786, 20.452], [8.901, 1.306, 22.976], [3.65, 9.141, 24.074], [8.872, 7.67, 19.124], [1.9, 7.995, 24.505], [2.021, 8.786, 16.762], [3.566, 7.944, 19.213], [7.152, 10.391, 22.49], [3.649, 7.668, 22.689], [5.588, 1.324, 20.904], [8.709, 9.143, 20.476], [7.044, 0.904, 18.537], [5.098, 2.205, 19.17], [0.15, 2.426, 22.683], [6.909, 6.133, 17.043], [5.492, 6.051, 20.713], [7.151, 7.668, 22.687], [8.897, 5.184, 24.448], [8.966, 2.489, 19.282], [8.92, 3.887, 20.76], [0.219, 3.692, 19.076], [5.4, 2.742, 24.5], [3.646, 5.141, 22.494], [0.1, 5.177, 20.381], [5.086, 2.219, 17.115], [7.148, 5.142, 22.492], [3.649, 2.419, 22.687], [5.398, 5.183, 24.45], [3.649, 3.89, 24.078], [8.902, 2.742, 24.504], [1.897, 1.307, 22.972], [3.854, 0.518, 18.948], [5.4, 7.993, 24.501], [7.15, 3.89, 24.076], [1.9, 5.185, 24.457], [10.111, 8.766, 12.656], [1.962, 2.151, 18.283], [5.129, 9.179, 17.404], [2.913, 8.411, 14.549], [8.076, 5.628, 18.596], [3.932, 3.803, 19.307], [10.336, 10.468, 16.485], [8.263, 4.803, 13.716], [10.309, 8.946, 18.473], [6.215, 6.15, 12.758], [10.45, 4.876, 16.776], [3.982, 4.404, 16.311], [1.601, 8.9, 20.251], [5.462, 9.239, 20.338]]}, "structure_after_r2SCAN": {"cell_angstrom": [10.5, 10.5, 30.0], "elements": "Si O Si Si Si O O O O Si O O Si O O O O O Si O O Si O O Si Si O Si O Si O O O O Si O O Si O Si O O O Si Si O Si Si Si O Si O O O Si O O O O O O O O Si O O O O O Si O O O Hf Hf Hf Hf Hf Hf O Hf O Hf O O O O O Hf Hf O O O O Hf O O O Hf O O O O O Hf O O O O Hf Hf Hf Hf O O O O O O O O Hf O Hf O O O Hf O O O O Hf O O O O Hf O Hf O O Hf O Tl Tl Ba Tl O O Ba Tl O O Ba Ba O O", "tags": "11110110001110111110001100100110001001000111100100111100011001000011011112122121111121212221122221111212121121221211221111211221112211222222122211111111111111", "positions_angstrom": [[7.104, 0.213, 13.612], [8.45, 0.467, 12.669], [6.827, 7.747, 12.443], [2.458, 7.56, 9.757], [8.864, 7.868, 6.654], [10.166, 2.388, 12.06], [1.74, 6.779, 10.969], [5.533, 2.681, 6.992], [7.373, 4.471, 6.352], [2.384, 2.802, 9.207], [6.859, 7.408, 15.49], [9.378, 4.389, 10.586], [5.04, 5.244, 12.124], [10.433, 10.126, 8.882], [5.188, 10.332, 10.738], [8.801, 1.207, 10.11], [9.212, 8.966, 14.97], [3.164, 1.615, 9.991], [7.324, 7.545, 9.501], [9.747, 3.645, 5.703], [7.304, 3.575, 8.796], [9.928, 2.061, 6.083], [5.848, 8.194, 9.249], [8.278, 7.278, 13.271], [4.35, 5.27, 9.112], [6.373, 3.944, 7.502], [3.254, 8.881, 10.24], [0.784, 9.171, 7.87], [3.167, 4.187, 8.992], [1.939, 5.982, 12.399], [1.085, 4.588, 12.178], [6.188, 0.344, 5.973], [8.029, 0.079, 7.818], [1.421, 7.861, 8.556], [0.197, 3.672, 11.205], [2.064, 2.247, 7.744], [4.922, 0.519, 8.326], [6.024, 2.469, 12.016], [10.311, 8.581, 6.733], [8.949, 4.845, 6.484], [3.718, 6.763, 9.191], [1.426, 6.778, 13.662], [6.677, 9.182, 13.367], [8.43, 4.668, 9.306], [4.684, 1.056, 9.847], [1.906, 10.106, 7.187], [2.13, 1.106, 6.611], [8.769, 1.671, 11.652], [5.07, 1.144, 6.825], [5.334, 5.141, 7.843], [4.886, 8.777, 10.459], [5.242, 7.952, 11.772], [5.524, 2.276, 10.488], [7.524, 5.943, 9.659], [7.746, 10.481, 6.212], [3.649, 1.097, 6.027], [9.071, 6.394, 5.979], [5.111, 5.093, 10.521], [5.288, 3.726, 12.722], [9.815, 1.931, 7.712], [0.899, 1.515, 5.612], [5.918, 1.198, 13.002], [9.45, 4.824, 8.041], [9.256, 0.728, 8.651], [8.181, 7.773, 8.139], [7.981, 8.925, 5.773], [3.528, 5.602, 12.6], [7.606, 2.784, 11.844], [8.751, 1.072, 5.495], [8.382, 7.614, 14.905], [7.701, 8.083, 11.0], [1.026, 3.101, 9.973], [0.519, 6.318, 18.673], [7.655, 8.98, 23.961], [2.156, 7.637, 18.322], [9.405, 6.396, 22.862], [5.902, 1.145, 22.859], [4.277, 5.712, 19.499], [5.903, 6.394, 22.863], [5.605, 5.842, 17.793], [7.748, 4.838, 20.269], [7.156, 4.098, 16.028], [0.599, 10.115, 20.229], [2.905, 5.781, 17.732], [2.402, 10.275, 24.33], [9.372, 6.262, 20.736], [0.658, 4.988, 22.382], [9.333, 1.014, 20.718], [0.654, 8.983, 23.962], [2.403, 6.395, 22.866], [0.65, 10.237, 22.377], [10.892, 0.898, 18.71], [2.45, 5.873, 20.571], [4.152, 10.232, 22.375], [0.654, 3.731, 23.963], [7.655, 2.258, 22.571], [2.401, 2.581, 24.387], [7.335, 3.208, 19.092], [7.452, 2.145, 16.616], [9.122, 6.347, 15.66], [7.835, 7.896, 17.892], [9.405, 7.832, 24.389], [7.379, 0.781, 15.103], [5.903, 10.273, 24.332], [7.546, 10.225, 20.274], [0.655, 7.513, 22.571], [9.376, 2.491, 17.05], [2.358, 0.722, 20.713], [9.402, 10.274, 24.336], [3.953, 9.641, 20.352], [9.405, 1.145, 22.861], [4.154, 8.981, 23.96], [9.363, 7.526, 19.036], [2.403, 7.835, 24.39], [2.459, 8.664, 16.666], [4.06, 7.808, 19.103], [7.656, 10.231, 22.376], [4.153, 7.507, 22.574], [6.093, 1.187, 20.792], [9.194, 8.998, 20.372], [7.523, 0.751, 18.4], [5.537, 2.088, 19.1], [0.653, 2.265, 22.568], [7.355, 5.998, 16.978], [6.004, 5.893, 20.602], [7.655, 7.508, 22.572], [9.401, 5.023, 24.333], [9.5, 2.342, 19.154], [9.417, 3.728, 20.633], [0.725, 3.549, 18.949], [5.904, 2.581, 24.386], [4.15, 4.98, 22.38], [0.6, 5.023, 20.269], [5.514, 2.104, 17.059], [7.651, 4.982, 22.378], [4.153, 2.258, 22.572], [5.902, 5.022, 24.336], [4.152, 3.729, 23.963], [9.405, 2.582, 24.389], [2.401, 1.147, 22.858], [4.317, 0.399, 18.852], [5.904, 7.832, 24.386], [7.654, 3.729, 23.961], [2.403, 5.024, 24.342], [10.29, 8.74, 12.588], [2.457, 1.967, 18.074], [5.636, 9.095, 17.327], [3.283, 8.256, 14.492], [8.566, 5.491, 18.481], [4.368, 3.667, 19.215], [10.723, 10.285, 16.406], [8.443, 4.684, 13.732], [10.803, 8.795, 18.384], [6.265, 6.105, 12.747], [10.917, 4.759, 16.664], [4.432, 4.269, 16.237], [2.094, 8.744, 20.161], [5.966, 9.116, 20.182]]}, "run_times": ["melt and quench of 2 cells with the learned potential PET-MAD, 64 runs (158 atoms): 1,939 to 5,186 s each on 4 vCPUs (AMD EPYC, Intel Xeon).", "r²SCAN relaxation, 123 runs (158 atoms): 122 to 1,612 s each on 16 vCPUs (AMD EPYC, Intel Xeon).", "HSE06 single point, 4 runs (158 atoms): 371 to 1,193 s each on 16 vCPUs (AMD EPYC, Intel Xeon)."]}